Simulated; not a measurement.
{"formula": "SrAu9Al3", "space_group": "C2/m", "property": "Mössbauer parameters", "of": {"nucleus": "197Au"}, "method": {"name": "r²SCAN", "program": "dft", "known_error": "Those of linear gold(I) were 11 to 38% too small, and those of square-planar gold(III) up to 1.9 mm/s off, most of all where the measured one is near zero."}, "notes": ["Spin–orbit coupling is left out, which can move the gradients at and beside Au. In our tests it moved some heavy elements' by next to nothing, and Bi's in Bi₂Se₃ by over half."], "caution": "Some of these results are doubtful; see the notes after them.", "values": {"sites": {"Au1": {"isomer_shift_mm_per_s": null, "quadrupole_splitting_mm_per_s": 2.13, "Vzz_1e21_V_per_m2": 19.8, "asymmetry": 0.3, "Vzz_axis": "at 58° to its shortest bond (to Al)"}, "Au2": {"isomer_shift_mm_per_s": null, "quadrupole_splitting_mm_per_s": -0.83, "Vzz_1e21_V_per_m2": -7.7, "asymmetry": 0.3, "Vzz_axis": "at 30° to its shortest bond (to Al)"}, "Au3": {"isomer_shift_mm_per_s": null, "quadrupole_splitting_mm_per_s": 1.11, "Vzz_1e21_V_per_m2": 9.63, "asymmetry": 0.73, "Vzz_axis": "at 63° to its shortest bond (to Al)"}}}, "structure": {"cell": {"a": 5.441, "b": 13.643, "c": 6.754, "beta": 108.21}, "sites": [["Sr", "2a", 0, 0, 0], ["Au", "2c", 0, 0, 0.5], ["Au", "8j", 0.0754, 0.3889, 0.2196], ["Au", "8j", 0.1277, 0.177, 0.327], ["Al", "2d", 0, 0.5, 0.5], ["Al", "4e", 0.25, 0.25, 0]], "relaxed_in": "r²SCAN", "starting_structure": "a guess, made by putting other elements into another crystal's structure, and relaxing or resizing it with learned potentials"}, "ground_state": {"method": "r²SCAN", "program": "dft", "energy_above_hull_meV_per_atom": 7, "magnetic_order": "none"}, "notes_on_the_results": {"notes": ["The parameters are for atoms at rest. Velocities are for the γ ray of 77.3 keV. The splitting has the sign of eQVzz, for the ground level's tabulated quadrupole moment Q of +547 mb (Stone, IAEA, INDC(NDS)-0833, 2021). A site's number counts its element's sites in the structure's order.", "At Au1 the isomer shift comes out as +1.25 mm/s.", "At Au2 the isomer shift comes out as +2.05 mm/s.", "At Au2, a coarser mesh of k-points changes the quadrupole splitting by 0.05 mm/s.", "At Au3 the isomer shift comes out as +1.65 mm/s.", "By Löwdin's projections in the DFT code, Au1's d orbitals hold 9.70 electrons, and dxy + dx²−y² − (dxz + dyz)/2 − dz² is −0.01, with z along the axis of Vzz; Au2's d orbitals hold 9.68 electrons, and dxy + dx²−y² − (dxz + dyz)/2 − dz² is +0.06, with z along the axis of Vzz; Au3's d orbitals hold 9.71 electrons, and dxy + dx²−y² − (dxz + dyz)/2 − dz² is −0.03, with z along the axis of Vzz. These counts move charge from anions to cations, so they compare only between sites with like neighbours, and to about 0.03 electron. A positive imbalance makes Vzz more positive, but uneven p orbitals, which aren't counted, often outweigh it.", "The isomer shift is against a source in Pt, from the density at the nucleus by a straight line that is fitted to the measured shifts of 12 sites. It misses those by nearly a fifth of their range, so the shift isn't given as a value."]}, "run_times": {"this_property": ["r²SCAN single point with electric field gradients (13 atoms, 864 k-points): 64 s on 16 vCPUs (Intel Xeon).", "r²SCAN single point with electric field gradients on a coarser k-mesh as a check (13 atoms, 420 k-points): 2.0 min on 4 vCPUs (Intel Xeon).", "r²SCAN single point (13 atoms, 420 k-points): 20 s on 16 vCPUs (AMD EPYC).", "Together these used 31 vCPU-minutes."]}}